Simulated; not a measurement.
{"formula": "ZnGeO3", "space_group": "R3c", "property": "point defect", "of": {"defect": "Sm on Zn's site"}, "method": {"name": "r²SCAN supercell at one k-point, searched from several starting structures in PBEsol, corrected for its size, and set against HSE06's band edges, with the 4f electrons of Sm held in the core, as many as Sm³⁺ has", "program": "VASP 6.6.1, with our DFT code for the band edges and the permittivity, and pydefect 0.10.1 for the correction", "known_error": "This sort of defect wasn't checked systematically, but donors' levels deeper than 0.1 eV were 0.4 eV from measured ones on average, and anion vacancies' 0.6 eV; any level at which the 4f shell of Sm gains or loses an electron is missing, and so is any charge that needs one; formation energies were 0.5 eV off for Schottky and Frenkel pairs, nearly all in halides, and a like calculation of neutral oxygen vacancies was 0.8 eV off."}, "notes": ["Charges from +1 to −1 were calculated, in a supercell of 80 atoms whose images lie 10.0 Å apart. There, at one mean-value k-point, away from Γ, VASP relaxed ten defect structures with PBEsol, and then, with r²SCAN, the best at each charge that the defect held. A relaxation stops, often at its first step in the second functional, once it is predicted to gain under 4 meV more in the first or 8 meV in the second, and that gain is counted. One that runs out of steps may have up to 50 meV left. The size correction (after Kumagai and Oba) uses a static permittivity of 14 to 26 by axis.", "The remaining notes are on the crystal's structure and ground state.", "The gap of an oxide of Zn, Cd, In or tetravalent Sn in r²SCAN is often half the real one."], "caution": "Some of these results are doubtful; see the notes after them.", "values": {"host_band_gap_eV": 3.68, "stable_charges": [1, 0], "transition_levels": [{"charges": "+1/0", "above_valence_band_eV": 3.67, "below_conduction_band_eV": 0.01, "kind": "shallow donor"}], "formation_energy_with_fermi_level_at_valence_band_top_eV": {"+1": -1.88, "0": 1.78}, "formation_energy_with_fermi_level_in_mid_gap_eV": -0.05, "growth_for_these_energies": {"favours_the_defect": "most", "chemical_potentials_from_elements_at_0_K_eV": {"Sm": -5.86, "Zn": -0.68}, "in_equilibrium_with": ["the phases into which the crystal would decompose, in its place", "elemental Ge", "solid GeO₂ from the Materials Project", "solid Zn₂GeO₄ from Alexandria", "solid Sm₂Ge₂O₇ from the Materials Project"]}}, "structure": {"cell": {"a": 5.016, "c": 13.051}, "sites": [["Zn", "6a", 0, 0, 0], ["Ge", "6a", 0, 0, 0.2238], ["O", "18b", 0.0542, 0.345, 0.2967]], "relaxed_in": "r²SCAN", "starting_structure": "a calculated one from the Open Quantum Materials Database"}, "ground_state": {"method": "r²SCAN", "program": "our DFT code", "energy_above_hull_meV_per_atom": 81, "magnetic_order": "none"}, "notes_on_the_results": {"notes": ["Aligned by the mean electrostatic potential, HSE06's valence-band top lies 0.96 eV below r²SCAN's, and its conduction-band bottom 0.30 eV above r²SCAN's, whose gap is 2.42 eV with the supercell's settings. Unless it is said below, a deep level stays put while those edges move, so its depth changes by that edge's shift.", "The level (+1/0) is shallow: no deeper state of its electron was found by a search that began in PBEsol, and a hydrogen-like model with a calculated band mass of 0.26 free-electron masses binds it by roughly 0.012 eV.", "At a charge of +1, it has 9 O at 2.18 to 2.62 Å, where Zn had 6 O at 1.97 to 2.28 Å, and lies 0.4 Å off the site.", "These energies put the crystal 81 meV per atom above its competing phases of other formulas, so it is taken as level with them, which narrows the chemical potentials' range or fixes them.", "The 4f electrons of Sm are held in the core, so any band edge, level or trapping that they would bring is left out. At a charge of −1 the extra electrons spread widely from each of the search's usual starting structures that settled in PBEsol, whose conduction band lies too low. So four distorted starting structures were relaxed again at a k-point where that band lies 0.81 eV higher. None gave a settled structure with those electrons localised in the gap. A DX centre isn't ruled out.", "O₂ is taken as no richer than at 1000 K and 1 bar, and all else is at 0 K. With the Fermi level less than 1.88 eV above the valence-band top its energy is below zero, so it would form until it had pushed the Fermi level back. No growth is in equilibrium with so unstable a crystal. Its own atoms' chemical potentials are on average 0.08 eV higher than those that are used, and one element's may be many times that, which would shift the formation energies, but not the levels.", "Only the nearest neighbours are listed, so longer bonds may be left out. HSE06 often makes so wide a gap too narrow, by a few tenths of an eV or, in the widest, by over 2 eV, so levels may lie further from one edge or both than is given, and one just inside the true gap may be missed. The edges' error also passes into the formation energies of charged states, and of those with a shallow or localised carrier.", "The remaining notes are on the crystal's structure and ground state.", "Another structure of this formula, one from the Materials Project in space group R-3, lies 65 meV per atom below the crystal."]}, "run_times": {"this_property": ["Our DFT code, r²SCAN single point (10 atoms, 98 k-points): 5 s on 4 vCPUs (Intel Xeon 6975P-C).", "Our DFT code, HSE06 single point (10 atoms, 98 k-points): 15 s on 16 vCPUs (AMD EPYC).", "Our DFT code, r²SCAN single point with band energies (10 atoms, 6×6×6 k-mesh, bands at 4 k-points): 7 s on 4 vCPUs (AMD EPYC).", "Our DFT code, r²SCAN DFPT Γ-point phonons, permittivity and Born charges with their ground state (10 atoms, 162 k-points, further k-points of its own for the field's response): 2.2 min on 4 vCPUs (AMD EPYC 7R43).", "pydefect, finite-size charge corrections, 12 runs: 2 s each on 4 vCPUs, summing to 24 s.", "Its runs, timed or not, include those on the perfect crystal, and any on an element, but not those behind its hull of competing phases."]}}